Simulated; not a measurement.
{"formula": "CaZnSi2O6", "space_group": "C2/c", "property": "Seebeck coefficient against doping and temperature", "of": {"carriers": "electrons"}, "method": {"name": "Boltzmann equation at a constant relaxation time, on r²SCAN's bands with spin–orbit coupling", "program": "The DFT code and BoltzTraP2 26.3.1"}, "notes": ["BoltzTraP2 interpolated the bands from 227 k-points that symmetry leaves distinct, and misses further points near the edges by about 2 meV.", "Each mass is that of one parabolic band with as many electrons and the same conductivity or Seebeck coefficient.", "The values without an axis are for grains of all orientations side by side. In so low a symmetry the axes are the conductivity's principal ones, which are found anew at each doping and temperature.", "While one sign of carrier conducts, the coefficient depends on how the relaxation time changes with energy, and not on its length. The second set of values has scattering in proportion to the density of states, which in doped crystals missed measurements by more, nearly always falling short, and sometimes had the wrong sign.", "The highest power factor is sought among the dopings of 10¹⁷ to 10²¹ per cm³ that give the coefficient the carriers' own sign, and leave the Fermi level within 0.5 eV of the gap.", "Doping only moves the Fermi level in the static crystal's bands, which is crude at 10²¹ per cm³. Phonon drag and polarons are left out, and whether the crystal can be so doped or so heated isn't calculated.", "The remaining notes are on the crystal's structure and ground state.", "The gap in r²SCAN is typically 20 to 30% too narrow, by our tests."], "caution": "Some of these results are doubtful; see the notes after them.", "values": {"net_doping_per_cm3": [1e+18, 1e+19, 1e+20, 1e+21], "seebeck_coefficient_microvolt_per_K": {"300 K": [-382, -194, -59, null], "600 K": [-472, -277, -109, null], "900 K": [-526, -329, -149, null]}, "seebeck_coefficient_with_scattering_by_density_of_states_microvolt_per_K": {"300 K": [-333, -152, -37, null], "600 K": [-424, -231, -75, null], "900 K": [-476, -281, -107, null]}, "seebeck_coefficient_by_axis_microvolt_per_K": {"best conducting": {"300 K": [-382, -194, -59, null], "600 K": [-472, -278, -110, null], "900 K": [-526, -330, -149, null]}, "second": {"300 K": [-382, -194, -59, null], "600 K": [-472, -278, -109, null], "900 K": [-526, -329, -149, null]}, "third": {"300 K": [-382, -193, -58, null], "600 K": [-472, -277, -108, null], "900 K": [-525, -328, -148, null]}}, "conductivity_over_relaxation_time_1e18_per_ohm_m_s": {"300 K": [0.066, 0.66, 6.3, null], "600 K": [0.064, 0.64, 6.2, null], "900 K": [0.063, 0.63, 6.1, null]}, "conductivity_over_relaxation_time_by_axis_1e18_per_ohm_m_s": {"best conducting": {"300 K": [0.068, 0.68, 6.5, null], "600 K": [0.067, 0.67, 6.5, null], "900 K": [0.065, 0.65, 6.3, null]}, "second": {"300 K": [0.066, 0.66, 6.3, null], "600 K": [0.064, 0.64, 6.2, null], "900 K": [0.063, 0.63, 6.1, null]}, "third": {"300 K": [0.064, 0.63, 6.0, null], "600 K": [0.062, 0.62, 5.9, null], "900 K": [0.06, 0.6, 5.8, null]}}, "fermi_level_above_the_conduction_band_bottom_eV": {"300 K": [-0.05, 0.02, 0.18, null], "600 K": [-0.15, -0.03, 0.17, null], "900 K": [-0.28, -0.09, 0.15, null]}, "conductivity_mass_in_electron_masses": {"300 K": [0.43, 0.43, 0.45, null], "600 K": [0.44, 0.44, 0.46, null], "900 K": [0.45, 0.45, 0.46, null]}, "seebeck_mass_in_electron_masses": {"300 K": [0.42, 0.42, 0.43, null], "600 K": [0.42, 0.42, 0.43, null], "900 K": [0.43, 0.43, 0.43, null]}, "highest_power_factor_over_relaxation_time_1e10_W_per_m_K2_s": {"300 K": 2.7, "600 K": 7.5, "900 K": 13}, "doping_at_that_power_factor_per_cm3": {"300 K": 2e+19, "600 K": 7e+19, "900 K": 1e+20}, "seebeck_coefficient_at_that_power_factor_microvolt_per_K": {"300 K": -131, "600 K": -132, "900 K": -136}, "gap_of_these_bands_eV": 4.98}, "structure": {"cell": {"a": 9.815, "b": 8.95, "c": 5.256, "beta": 105.93}, "sites": [["Ca", "4e", 0, 0.2009, 0.25], ["Zn", "4e", 0, 0.5943, 0.25], ["Si", "8f", 0.2136, 0.0927, 0.7699], ["O", "8f", 0.1164, 0.4111, 0.1439], ["O", "8f", 0.1396, 0.2492, 0.6775], ["O", "8f", 0.1499, 0.0186, 0.005]], "relaxed_in": "r²SCAN", "starting_structure": "a measured one from the Crystallography Open Database"}, "ground_state": {"method": "r²SCAN", "program": "dft", "energy_above_hull_meV_per_atom": 10, "magnetic_order": "none"}, "notes_on_the_results": {"notes": ["The bands have a gap of 4.98 eV, against a gap of 4.98 eV without spin–orbit coupling.", "Within 0.3 eV of their bottom, the conduction bands have minima at Γ (one valley).", "A null Seebeck coefficient at one doping is where the Fermi level would lie over 0.5 eV beyond the gap, which wasn't calculated."], "on_the_method": {"known_error": "In our only tests with gaps over 1 eV in r²SCAN, on three oxides and TiCoSb, whose gaps reach 2.2 eV, it fell short of all 14 measured coefficients, typically by a third."}}, "run_times": {"this_property": ["r²SCAN+SOC single point with band energies, 3 runs (20 atoms, 45 k-points): from 21 s (bands at 51 k-points) to 68 s (bands at 170 k-points) on 16 vCPUs (AMD EPYC), summing to 1.9 min.", "BoltzTraP2, band interpolation and Boltzmann transport (20 atoms, 11 bands, 227 irreducible k-points): 5 s on 4 vCPUs (AMD EPYC).", "BoltzTraP2, band interpolation and search for valleys (20 atoms, 11 bands, 227 irreducible k-points): 3 s on 4 vCPUs (AMD EPYC).", "Together these used 31 vCPU-minutes."]}}